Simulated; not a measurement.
{"formula": "CaCuN", "space_group": "Cmcm", "property": "spin–orbit splittings at the band edges", "method": {"name": "r²SCAN with spin–orbit coupling", "program": "dft", "known_error": "In our tests on 11 semiconductors with no atom heavier than tellurium, r²SCAN's split-off energies were typically 5% under the measured ones (in Carrier and Wei, arXiv:cond-mat/0403409), while its gaps are usually too narrow, and its spin splittings have had only one test against measurement (Sakano et al., arXiv:1205.3005)."}, "notes": ["The bands, and so the gap, were made self-consistent with spin–orbit coupling, with no atom moved.", "The crystal has an inversion, which with time reversal keeps every level twofold, so no band's spins are split.", "Coordinates of k are in the reciprocal axes of the conventional cell."], "structure": {"cell": {"a": 4.732, "b": 9.296, "c": 4.643}, "sites": [["Ca", "4c", 0, 0.2907, 0.25], ["Cu", "4a", 0, 0, 0], ["N", "4c", 0, 0.8411, 0.25]], "relaxed_in": "r²SCAN", "starting_structure": "a calculated one from the Open Quantum Materials Database"}, "values": {"r²SCAN_gap_without_the_coupling_eV": 0.51, "r²SCAN_gap_with_the_coupling_eV": 0.51, "valence_top_at": "zone-boundary point k = (0, 1, 0)", "conduction_bottom_at": "near k = (0, 0.1, 0)", "valence_spin_splitting_meV": 0, "valence_spin_splitting_coefficient_α_eV_Å": 0, "conduction_spin_splitting_meV": 0, "conduction_spin_splitting_coefficient_α_eV_Å": 0}, "ground_state": {"method": "r²SCAN", "program": "dft", "energy_above_hull_meV_per_atom": 78, "magnetic_order": "none"}, "notes_on_the_results": {"notes": ["Without the coupling, neither edge is a threefold level that lies clear of the other bands, so no split-off energy is given.", "The remaining notes are on the crystal's structure and ground state.", "The crystal's relaxation began in space group Cmc2_1 with 6 atoms in the primitive cell, and ended within 0.03 Å of the higher symmetry of space group Cmcm.", "The crystal lies 78 meV per atom above another structure of this formula, one from Alexandria in space group P4_2/mmc.", "At its size, the gap in r²SCAN is typically 20 to 40% too narrow, by our tests, and can be under half the real one."]}, "run_times": {"this_property": ["r²SCAN+SOC single point with band energies (6 atoms, 128 k-points, with a search for the band edges over many further k-points): 5 s on 16 vCPUs (AMD EPYC)."]}}